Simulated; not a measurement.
{"formula": "SrY3Ag4", "space_group": "P4/mmm", "property": "Bader charges", "method": {"name": "r²SCAN, with Bader's analysis of the density", "program": "our DFT code", "known_error": "In our tests on over 100 crystals, our DFT code's and VASP's mean charges of an element differed by 0.01 e in the median, and by about 0.3 e at most, in perchlorates, where our DFT code's match a calculation with all the electrons."}, "notes": ["Sites are numbered by element in the order of the structure's list, and are given only where an element's atoms differ by 0.05 e or more.", "A Bader charge is not an oxidation state: in a salt it's usually smaller, and in an alloy it also counts how the atoms share the space.", "Our own script averages the atoms' charges, and gives any maximum of the density on a bond between two like atoms of a non-metal or metalloid to those atoms.", "Electrons between the atoms, as in an electride, count as an atom's unless the density has a maximum there."], "structure": {"cell": {"a": 5.2, "c": 7.381}, "sites": [["Sr", "1a", 0, 0, 0], ["Y", "1b", 0, 0, 0.5], ["Y", "1c", 0.5, 0.5, 0], ["Y", "1d", 0.5, 0.5, 0.5], ["Ag", "4i", 0, 0.5, 0.27]], "relaxed_in": "r²SCAN", "starting_structure": "a calculated one from the Alexandria database"}, "values": {"mean_charges_e": {"Sr": 1.26, "Y": 1.58, "Ag": -1.5}, "charges_of_unlike_sites_e": {"Y1": 1.59, "Y2": 1.52, "Y3": 1.61}, "mean_basin_volumes_Å3": {"Sr": 19.3, "Y": 17.9, "Ag": 31.7}}, "ground_state": {"method": "r²SCAN", "program": "our DFT code", "energy_above_hull_meV_per_atom": 49, "magnetic_order": "none"}, "run_times": {"this_property": ["Our DFT code, r²SCAN single point with Bader charges (8 atoms, 490 k-points): 19 s on 4 vCPUs (AMD EPYC)."]}}